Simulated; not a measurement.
{"formula": "SrHf7O15", "space_group": "P1", "property": "refractive index and optical absorption", "method": {"name": "r²SCAN by independent particles, moved to HSE06's gap, without excitons, local fields, phonons or spin–orbit coupling", "program": "dft", "known_error": "In our tests on 54 crystals with direct gaps over 1.2 eV, it missed the refractive index measured below the gap by 3% on average, while Abbe numbers were about a quarter too high, and absorption near the edge was often only half the measured."}, "notes": ["Coordinates of k are in the reciprocal axes of the conventional cell.", "The remaining notes are on the crystal's structure and ground state.", "The gap in r²SCAN is typically 20 to 30% too narrow, by our tests."], "values": {"refractive_index_at_long_wavelengths": 2.04, "electronic_permittivity": 4.17, "refractive_index_at_589_nm": 2.07, "refractive_index_at_589_nm_by_polarisation": {"at 40° from b": 2.05, "at 24° from a": 2.07, "at 36° from c": 2.1}, "birefringence_at_long_wavelengths": 0.044, "birefringence_at_589_nm": 0.047, "abbe_number": 48, "onset_of_direct_absorption_at_1_per_μm_eV": 6.12, "onset_above_band_gap_eV": 0.18, "onset_of_direct_absorption_at_10_per_μm_eV": 6.51, "direct_absorption_at_589_nm_per_μm": 0, "efficiency_of_an_ideal_solar_cell_0.5_μm_thick_by_direct_absorption_percent": 0.0}, "structure": {"cell": {"a": 7.167, "b": 7.447, "c": 10.367, "alpha": 86.03, "beta": 89.55, "gamma": 89.54}, "sites": [["Sr", "1a", -0.0035, 0.0018, 0.0005], ["Sr", "1a", 0.0024, 0.4972, 0.4679], ["Hf", "1a", 0.0019, 0.0078, 0.518], ["Hf", "1a", 0.241, 0.7172, 0.7287], ["Hf", "1a", 0.2405, 0.2524, 0.737], ["Hf", "1a", 0.2528, 0.2745, 0.2305], ["Hf", "1a", 0.2757, 0.7724, 0.274], ["Hf", "1a", 0.4953, 0.5311, 0.9978], ["Hf", "1a", 0.4997, 0.996, 0.5149], ["Hf", "1a", 0.5021, 0.5091, 0.4995], ["Hf", "1a", 0.4999, 0.9937, 0.0109], ["Hf", "1a", 0.7317, 0.7188, 0.2373], ["Hf", "1a", 0.7471, 0.7147, 0.7347], ["Hf", "1a", 0.7452, 0.2099, 0.2613], ["Hf", "1a", 0.7558, 0.2478, 0.7365], ["Hf", "1a", 0.9976, 0.4767, 0.9803], ["O", "1a", 0.0377, 0.2087, 0.3583], ["O", "1a", 0.2219, 0.5033, 0.0971], ["O", "1a", 0.2384, 0.9037, 0.4369], ["O", "1a", 0.2582, 0.994, 0.6657], ["O", "1a", 0.2578, 0.4975, 0.6154], ["O", "1a", 0.269, 0.0138, 0.1589], ["O", "1a", 0.2937, 0.4884, 0.8562], ["O", "1a", 0.3025, 0.5002, 0.3492], ["O", "1a", 0.3049, 0.1148, 0.9039], ["O", "1a", 0.4637, 0.1778, 0.3578], ["O", "1a", 0.4735, 0.7347, 0.1278], ["O", "1a", 0.4972, 0.7335, 0.621], ["O", "1a", 0.5021, 0.248, 0.6177], ["O", "1a", 0.5009, 0.7824, 0.8769], ["O", "1a", 0.526, 0.2922, 0.1151], ["O", "1a", 0.5351, 0.7601, 0.3806], ["O", "1a", 0.6934, 0.4733, 0.8561], ["O", "1a", 0.7004, 0.0959, 0.8988], ["O", "1a", 0.7093, 0.4596, 0.3447], ["O", "1a", 0.7208, 0.9797, 0.1567], ["O", "1a", 0.7373, 0.9847, 0.6608], ["O", "1a", 0.7428, 0.5002, 0.616], ["O", "1a", 0.7609, 0.0169, 0.417], ["O", "1a", 0.7812, 0.5993, 0.0723], ["O", "1a", 0.9575, 0.2725, 0.122], ["O", "1a", 0.9941, 0.7526, 0.6166], ["O", "1a", 0.9979, 0.2269, 0.6204], ["O", "1a", 0.9999, 0.7235, 0.8607], ["O", "1a", 0.9981, 0.2902, 0.8463], ["O", "1a", 0.9986, 0.7386, 0.2796]], "relaxed_in": "r²SCAN", "starting_structure": "a calculated one from the Open Quantum Materials Database"}, "ground_state": {"method": "r²SCAN", "program": "dft", "energy_above_hull_meV_per_atom": 79, "magnetic_order": "none"}, "notes_on_the_results": {"notes": ["Every transition is moved up by 1.15 eV, which makes the least direct gap 5.94 eV, as in HSE06. That is also its band gap.", "The transition across r²SCAN's least direct gap, at the zone-boundary point k = (0.5, 0.5, 0), is weak: its Kane energy 2|p|²/m is 0.02 eV, as a mean over polarisations. The first transition at that point whose mean Kane energy is 1 eV or more lies 1.35 eV higher.", "Some polarisation reaches 1 per μm at 6.09 eV, and at 6.19 eV all of them do, a spread of 0.10 eV. The first polarisation lies nearly perpendicular to the ab plane and the last at 31° from a, 87° apart.", "Up to 13 eV, the mean ε₂, smoothed by 0.1 eV, has a peak of 6.3 at 9.9 eV.", "The onsets share the error of HSE06's gap. In our tests on crystals other than halides to which it gave 4 to 6 eV, HSE06 missed 14 measured band gaps by 0.4 eV on average, nearly always too narrow, and 28 edges of absorption by as much, either way."]}, "run_times": {"this_property": ["HSE06 single point with band energies (46 atoms, 12 k-points, bands at 6 k-points): 2.5 min on 32 vCPUs (Intel Xeon).", "r²SCAN single point with independent-particle optics (46 atoms, 36 k-points, 18-point k-mesh for the optics, 487 bands, k·p interpolation between the k-points): 3.4 min on 16 vCPUs (Intel Xeon).", "r²SCAN single point with independent-particle optics (46 atoms, 36 k-points, 1 k-point for the optics, 161 empty bands): 2.1 min on 16 vCPUs (AMD EPYC).", "Together these used 2.8 vCPU-hours."]}}